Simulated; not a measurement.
{"formula": "KMnSb", "space_group": "P4/nmm", "property": "electric field gradients and quadrupole couplings", "method": {"name": "r²SCAN+rVV10", "program": "dft", "known_error": "In our tests on 74 crystals, none a known magnet or with a U, 83 quadrupole couplings lay typically 10% from the measured ones, but small ones can be far off, and in four salts with nearly degenerate d orbitals Fe's Mössbauer splittings were mostly 1.6 to 3 times too large."}, "notes": ["The gradients are for atoms at rest. Vzz is the tensor's principal value of largest size. A coupling is the size of eQVzz/h, for the isotope's tabulated quadrupole moment Q (Stone, IAEA, INDC(NDS)-0833, 2021).", "Spin–orbit coupling is left out, which can move the gradients at and beside Sb. In our tests it moved some heavy elements' by next to nothing, and Bi's in Bi₂Se₃ by over half.", "The gradients are those of the magnetic state, whose order, uneven filling of the orbitals or slight distortion can give a site a gradient or an asymmetry that the structure's symmetry forbids. Where it makes a site's atoms differ, the largest is given. An NQR line leaves out the hyperfine field of that order, which would split it.", "The remaining notes are on the crystal's structure and ground state.", "Without a U, the gap in r²SCAN+rVV10 of a compound with moments on an open d shell can be several times too narrow.", "With spin–orbit coupling a gap in r²SCAN+rVV10 is usually too narrow, so it needn't be nearer the real one than the gap without.", "r²SCAN+rVV10 can choose the wrong magnetic order, or give one to a crystal that really has none."], "values": {"sites": {"K": {"Vzz_1e21_V_per_m2": 0.176, "asymmetry": 0.0, "isotope": "39K", "quadrupole_coupling_size_MHz": 0.257, "highest_NQR_line_MHz": 0.128}, "Mn": {"Vzz_1e21_V_per_m2": 1.4, "asymmetry": 0.0, "isotope": "55Mn", "quadrupole_coupling_size_MHz": 11.2, "highest_NQR_line_MHz": 3.35}, "Sb": {"Vzz_1e21_V_per_m2": -0.37, "asymmetry": 0.0, "Vzz_axis": "along c", "isotope": "121Sb", "quadrupole_coupling_size_MHz": 4.87, "highest_NQR_line_MHz": 1.46}}}, "structure": {"origin_choice": 2, "cell": {"a": 4.626, "c": 8.114}, "sites": [["K", "2c", 0.25, 0.25, 0.3492], ["Mn", "2a", 0.75, 0.25, 0], ["Sb", "2c", 0.25, 0.25, 0.8073]], "relaxed_in": "r²SCAN+rVV10", "starting_structure": "a measured one from the Crystallography Open Database"}, "ground_state": {"method": "r²SCAN+rVV10", "program": "dft", "energy_above_hull_meV_per_atom": 0, "magnetic_order": "antiferromagnetic"}, "notes_on_the_results": {"notes": ["By Löwdin's projections, Sb's p orbital along the axis of Vzz holds 1.56 electrons, and the two across it 1.52 each on average. These counts move charge from anions to cations, so they compare only between sites with like neighbours, and to about 0.03 electron. In our tests an imbalance of under 0.2 electron followed the gradient poorly."]}, "run_times": {"this_property": ["r²SCAN+rVV10 single point with electric field gradients (6 atoms, 216 k-points, spin-polarised): 31 s on 4 vCPUs (AMD EPYC).", "r²SCAN+rVV10 single point (6 atoms, 216 k-points, spin-polarised): 37 s on 4 vCPUs (AMD EPYC).", "Together these used 4.5 vCPU-minutes."]}}